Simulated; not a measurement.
{"formula": "Y3Ag2", "space_group": "Pbam", "property": "relaxed structure and formation energy", "method": {"name": "r²SCAN", "program": "dft", "known_error": "On alloys and other crystals with few anions or none in our tests, it missed measured formation enthalpies by 0.05 eV per atom and volumes by 1.5% on average. Its competing phases and elements may have used any of our builds. Put on one zero, their energies agreed within 0.13 meV per atom in nine of ten, but about one magnetic run in fifty ended in another state."}, "notes": ["A learned potential took the relaxation's first steps, and DFT finished it. No distortion of lower symmetry was looked for, except any that an order of spins or orbitals brings, so the crystal may be unstable against one.", "The hull is built from a list of measured and predicted phases of these elements, in the same method. Most of those were relaxed by a learned potential and then loosely by DFT, which in a few left the potential's cell as it was.", "In our tests the cohesive energies of 22 transition metals missed by 0.4 eV per atom on average, and a compound carries its elements' errors in proportion.", "The states at the Fermi level are averaged over about 0.1 eV.", "A label such as Y1 counts that element's sites, in the structure's order.", "The formation energy is relative to hcp Y (ferromagnetic in r²SCAN, unlike the real metal; the moments lower that metal by about 40 meV per Y atom) and fcc Ag."], "caution": "Some of these results are doubtful; see the notes after them.", "values": {"formation_energy_eV_per_atom": -0.23, "energy_above_hull_meV_per_atom": 32, "cohesive_energy_eV_per_atom": 3.85, "band_gap_eV": 0.0, "states_at_fermi_level_per_eV_per_atom": 0.78, "unenhanced_sommerfeld_coefficient_mJ_per_K2_per_mol_of_atoms": 1.83, "density_g_per_cm3": 6.08, "volume_Å3_per_atom": 26.34, "magnetic_order": "antiferromagnetic", "kind_of_order_is_decided_in_this_method": false, "net_moment_μB_per_formula_unit": 0.0, "dimensions_of_bonding": 3, "is_polar": false, "nearest_neighbours_Å": {"Ag–Ag": 2.96, "Y–Ag": 2.99}, "neighbours": {"Y1": "4 Ag (2 at 3.02 and 2 at 3.47 Å, the nearest two 180° apart) and 10 Y (4 at 3.61, 4 at 3.68 and 2 at 3.90 Å)", "Y2": "6 Ag (2 at 2.99, 2 at 3.10 and 2 at 3.26 Å) and 4 Y (2 at 3.61 and 2 at 3.68 Å)", "Ag": "1 Ag at 2.96 Å and 8 Y at 2.99 to 3.47 Å"}, "lowest_mixture_of_other_formulas": [{"formula": "Y2Ag", "space_group": "Pnma", "share_of_atoms": 0.6, "formation_energy_eV_per_atom": -0.221, "structure_is_by_analogy": true}, {"formula": "YAg", "space_group": "Pm-3m", "share_of_atoms": 0.4, "formation_energy_eV_per_atom": -0.323, "structure_is_from": "the Materials Project"}], "energy_above_that_mixture_meV_per_atom": 32}, "structure": {"cell": {"a": 7.679, "b": 8.799, "c": 3.898}, "sites": [["Y", "2a", 0, 0, 0], ["Y", "4h", 0.1581, 0.3268, 0.5], ["Ag", "4g", 0.1319, 0.6224, 0]], "relaxed_in": "r²SCAN", "before_relaxation": {"source": "a calculated one from the Alexandria database", "space_group": "P4/mbm", "cell": {"a": 8.363, "c": 3.769}, "sites": [["Y", "2a", 0, 0, 0], ["Y", "4h", 0.1666, 0.6666, 0.5], ["Ag", "4g", 0.3728, 0.8728, 0]]}}, "notes_on_the_results": {"notes": ["The crystal's relaxation began in space group P4/mbm with 10 atoms in the primitive cell, and didn't keep that symmetry.", "Another structure of this formula, one from Alexandria in space group P4/mmm, lies 14 meV per atom below the crystal. That structure has a formation energy of −0.244 eV per atom and 25.7 Å³ per atom, and is listed with 10 atoms in its primitive cell. On its own mesh of k-points, that structure's gap is zero in r²SCAN.", "The magnetic order is undecided, since the runs disagree on how the lowest states rank. DFT often gives a metal weak moments that the real one lacks, so this one's may not be real.", "Against the structure on which the magnetic orders were first compared, the lowest one's relaxation strains the crystal by up to 7.2% and shifts atoms by up to 0.09 Å."]}, "run_times": {"relaxation_and_ground_state": ["The learned potential PET-MAD, first guess at the structure, which DFT may not use (10 atoms): 8 s on 4 vCPUs (AMD EPYC).", "r²SCAN single point, 12 runs (10 atoms): from 9 s (126 k-points, light settings) to 2.6 min (126 k-points, spin-polarised, light settings) on 4 vCPUs (Intel Xeon), summing to 11 min.", "r²SCAN single point, 12 runs (spin-polarised): from 17 s (10 atoms, 350 k-points) to 2.3 min (20 atoms, 81 k-points, light settings) on 16 vCPUs, summing to 12 min.", "r²SCAN relaxation, 6 runs (10 atoms): from 12 s (160 k-points, 6 steps) to 3.0 min (160 k-points, spin-polarised, 10 steps) on 16 vCPUs (Intel Xeon), summing to 7.7 min.", "r²SCAN single point with band energies (10 atoms, 360 k-points, bands at 172 k-points, spin-polarised): 52 s on 16 vCPUs (AMD EPYC).", "Together these used 6.3 vCPU-hours."]}}